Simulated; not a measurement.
{"formula": "LaGaO3", "space_group": "Imma", "property": "effective masses", "method": {"name": "r²SCAN without spin–orbit coupling or phonons, as the bare bands' conductivity masses, averaged over each edge's carriers at 300 K", "program": "The DFT code and BoltzTraP2 26.3.1", "known_error": "In our tests against HSE06 with spin–orbit coupling, r²SCAN's mean masses were 8% off for the electrons of 12 semiconductors and 13% off for the holes of nine, which were mostly too light."}, "notes": ["A carrier's mass is the harmonic mean over directions.", "The distance to the next band is the least at one k-point, among the states within 0.1 eV of the edge.", "Coordinates of k are in the reciprocal axes of the conventional cell.", "The remaining notes are on the crystal's structure and ground state.", "A measured crystal that otherwise matches it is reported with a distortion to a lower symmetry, which the calculated one lacks.", "The gap in r²SCAN is typically 20 to 30% too narrow, by our tests."], "structure": {"cell": {"a": 5.487, "b": 7.759, "c": 5.539}, "sites": [["La", "4e", 0, 0.25, 0.4943], ["Ga", "4a", 0, 0, 0], ["O", "4e", 0, 0.25, 0.9273], ["O", "8g", 0.25, 0.0394, 0.25]], "relaxed_in": "r²SCAN", "starting_structure": "a calculated one from the Materials Project"}, "values": {"electron_mass_mₑ": 0.45, "electron_masses_by_direction_mₑ": {"along a": 0.41, "along b": 0.44, "along c": 0.52}, "electron_density_of_states_mass_mₑ": 0.44, "effective_density_of_conduction_states_at_300_K_per_cm3": 7.4e+18, "conduction_bottom_at": "Γ", "distance_to_the_next_conduction_band_eV": 0.47, "hole_mass_mₑ": 1.7, "hole_masses_by_direction_mₑ": {"along a": 1.3, "along c": 1.9, "along b": 2.1}, "hole_density_of_states_mass_mₑ": 4.2, "effective_density_of_valence_states_at_300_K_per_cm3": 2.2e+20, "valence_top_at": "zone-boundary point k = (0.5, 0, 0.5)", "distance_to_the_next_valence_band_eV": 0.12}, "ground_state": {"method": "r²SCAN", "program": "dft", "energy_above_hull_meV_per_atom": 0, "magnetic_order": "none"}, "run_times": {"this_property": ["r²SCAN single point with band energies, 2 runs (10 atoms, 72 k-points): 9 s (bands at 77 k-points) and 11 s (bands at 148 k-points) on 4 vCPUs (AMD EPYC).", "r²SCAN single point with band energies, 4 runs (10 atoms, 72 k-points): from 5 s to 8 s (both of those: bands at 320 k-points) on 16 vCPUs (AMD EPYC), summing to 26 s.", "BoltzTraP2, band interpolation and Boltzmann transport (10 atoms, 6 bands, 740 irreducible k-points): 34 s on 4 vCPUs (Intel Xeon).", "Together these used 11 vCPU-minutes."]}}